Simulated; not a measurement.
{"material": "amorphous SiO₂/largely crystalline HfO₂ with an oxide layer of 50% Dy and 50% Po", "family": "dipole layers between amorphous silica and largely crystalline hafnia", "design": {"dopant": "Dy", "codopant": "Po", "share": 50}, "added_cations_1e14_per_cm2": {"Dy": 3.63, "Po": 3.63}, "method": "Learned potentials made this structure. NEP89 quenched the two films, and PET-MAD relaxed them, and then, with every mass set to 25 u, melted the middle of the stack at 5000 K, held it at 3200 K for 4.5 ps, cooled it to 1400 K in 9 ps and then to 100 K, and relaxed it. r²SCAN in our DFT code at 500 eV (PAW, Γ point, dipole correction) then relaxed it for up to 12 steps, towards 0.12 eV/Å. Atoms tagged 0 stayed where the potentials put them, and those tagged 2 moved as one body. The undoped stacks' and crystalline oxides' values were calculated beforehand in our DFT code, with the same PAW files. A threshold shift is the vacuum step of a blank, which is the same stack with a layer of HfO₂, less this stack's. The learned potential is poor for open 4f shells, so it melted Y in place of Dy, and only the DFT relaxation tells the two apart. There Dy is trivalent, with its 4f electrons held in the core, so their levels are left out of the gap.", "check_against_measurements": "This method missed its check: for six elements, differences between mean shifts were 0.32 V off, where 0.25 was allowed and predicting no change gives 0.44. That supports a large change's direction, and not its size. The other quantities are unchecked. Measured with Dy alone, in other stacks: about −0.25 V from a 1 nm cap, of which an unknown share reached the interface (Van Elshocht et al., Journal of Vacuum Science and Technology B 27, 209, 2009). No measured shift was compared for Po.", "limits": "There is no silicon channel, gate metal or fixed charge, and the layer was put at the interface by hand. The potentials have no explicit long-range electrostatics. PET-MAD's energies favour large dipoles more than r²SCAN's do, so it probably exaggerates differences between layers. The slab's free faces can set its gap. The melt's height is fixed by an assumed volume for each oxide, which the added thickness mostly repeats.", "note": "This is one small glass. Its step scatters from glass to glass by 0.6 to 1.2 V, depending on the layer, so only the mean of many is a prediction. A state's shares are as our DFT code divides it among the atoms, and another division would give other shares.", "caution": "Some of these results are doubtful; see the notes after them.", "zero_of_the_shifts": "The blank only adds HfO₂ to HfO₂, which should shift nothing, yet its vacuum step lies 0.26 ± 0.05 V from that of the stack with no layer, for an unknown cause. So the zero of these shifts is unsure by about that much, and those from the blank were mostly more negative than the measured ones.", "threshold_shift_of_all_cells_V": {"mean": -0.681, "standard_error": 0.073, "cells": 126, "mean_from_the_stack_with_no_layer": -0.402}, "r2SCAN": {"vacuum_step_hafnia_less_silica_eV": 0.002, "slab_gap_eV": 2.276, "highest_filled_state_shares": {"O": 0.93, "Si": 0.0, "Hf": 0.04, "Dy": 0.0, "Po": 0.03}, "lowest_empty_state_shares": {"O": 0.48, "Si": 0.03, "Hf": 0.01, "Dy": 0.01, "Po": 0.47}, "threshold_shift_V": -0.456, "largest_force_left_eV_per_angstrom": 0.054, "dopants": {"Dy": {"effective_coordination_number": 6.08, "oxygen_bond_angstrom": 2.276, "share_of_its_oxygens_on_Si": 0.3, "share_of_its_oxygens_on_Hf": 0.75}, "Po": {"effective_coordination_number": 3.93, "oxygen_bond_angstrom": 2.104, "share_of_its_oxygens_on_Si": 0.31, "share_of_its_oxygens_on_Hf": 0.69}}, "Si_O_Si_bridges": 41, "oxygens_on_one_Si": 14, "O_O_bonds": 0}, "structure_from_the_learned_potentials": {"cell_angstrom": [10.5, 10.5, 30.0], "elements": "O O Si Si Si O O O Si O O Si O O Si O Si O Si Si O O O O O Si O Si O O O O Si O Si Si O O Si O O O O Si O O O O O O Si O O Si O O O O O O Si O Si O Si Si O O O Si Si O O O O O O O Hf O O Hf O Hf O Hf Hf O Hf O Hf Hf O O Hf O O O Hf O O O O O O Hf O O Hf O O Hf O O Hf O Hf O Hf O Hf Hf Hf O Hf O Hf O O O Hf O O O O O O O O O Hf O O Hf O O O Dy O O Dy O Po O Po O O Po O Po O O Dy O O Dy", "tags": "1110001110011001101110100001111000000010001001111010111100111110101110002211112111212211122112112221222112211121111121111221221112121211221111121111111111111111111111", "positions_angstrom": [[5.324, 0.288, 11.059], [7.36, 1.75, 10.299], [0.373, 6.537, 11.155], [5.177, 0.056, 7.071], [10.236, 8.836, 7.457], [8.065, 0.122, 8.77], [4.181, 9.789, 17.378], [1.422, 10.379, 10.508], [4.566, 9.469, 15.858], [1.141, 4.42, 7.85], [4.697, 5.555, 5.89], [10.448, 2.409, 14.1], [8.415, 9.789, 14.405], [2.021, 5.082, 5.486], [1.091, 3.98, 6.284], [8.904, 2.07, 13.885], [4.91, 0.347, 12.605], [6.965, 6.523, 7.034], [8.778, 0.969, 9.972], [4.685, 3.981, 9.423], [1.31, 6.216, 9.871], [5.476, 10.496, 8.634], [7.844, 7.017, 9.335], [4.266, 1.364, 6.672], [8.49, 2.088, 7.041], [3.159, 6.142, 6.016], [2.283, 10.496, 5.7], [5.859, 1.107, 9.8], [3.006, 3.424, 13.101], [8.742, 5.005, 13.447], [5.111, 4.472, 10.884], [9.384, 10.019, 6.661], [2.674, 8.983, 6.214], [4.204, 9.258, 6.791], [2.622, 1.268, 6.684], [8.585, 3.684, 6.697], [8.774, 4.814, 7.878], [2.877, 6.382, 7.603], [1.361, 1.294, 9.688], [6.706, 0.15, 6.464], [2.934, 7.616, 5.332], [1.292, 8.655, 7.045], [0.44, 3.936, 14.062], [8.154, 0.487, 7.192], [1.854, 2.555, 6.106], [8.329, 8.095, 11.909], [3.161, 4.446, 9.292], [8.68, 10.141, 19.067], [4.951, 2.394, 9.408], [9.471, 7.399, 7.264], [2.378, 2.137, 12.407], [7.084, 4.106, 6.106], [6.668, 6.31, 11.637], [10.28, 5.387, 13.812], [3.125, 9.543, 15.015], [9.394, 5.942, 10.901], [10.009, 3.853, 5.851], [5.543, 4.683, 8.254], [0.449, 8.153, 11.356], [10.366, 6.338, 15.072], [8.029, 6.827, 10.927], [2.742, 6.834, 14.867], [0.07, 9.503, 10.569], [2.164, 1.002, 8.244], [5.366, 5.467, 12.076], [2.068, 5.464, 8.666], [5.716, 4.588, 13.408], [2.062, 2.294, 10.771], [7.404, 6.7, 14.956], [8.352, 6.4, 7.896], [6.032, 5.204, 6.78], [10.206, 9.215, 9.037], [9.401, 3.296, 23.023], [1.895, 10.156, 22.405], [9.908, 1.539, 20.674], [10.226, 6.339, 18.377], [7.566, 5.287, 17.578], [8.216, 6.937, 19.63], [3.338, 8.557, 22.853], [2.618, 1.299, 16.703], [0.969, 1.613, 13.112], [9.388, 8.282, 18.498], [9.979, 8.64, 24.668], [5.832, 3.733, 21.473], [1.926, 1.562, 24.329], [3.106, 1.52, 22.667], [7.442, 1.136, 14.963], [5.02, 5.573, 21.908], [7.217, 4.685, 14.666], [4.155, 3.338, 22.819], [8.712, 1.377, 22.819], [9.147, 1.516, 18.602], [4.644, 1.7, 21.002], [6.836, 4.713, 23.564], [5.926, 0.042, 21.752], [2.375, 10.274, 19.395], [9.792, 6.99, 22.782], [7.238, 7.703, 24.594], [5.963, 6.577, 23.643], [2.609, 2.949, 18.894], [9.906, 10.132, 22.528], [1.53, 3.512, 22.53], [2.006, 8.608, 24.483], [6.982, 1.922, 21.911], [2.283, 6.826, 18.671], [0.652, 6.883, 24.243], [1.749, 6.772, 22.544], [2.038, 1.654, 20.954], [8.854, 4.942, 19.248], [2.476, 5.012, 20.768], [1.918, 4.987, 24.552], [3.79, 1.25, 19.227], [0.234, 8.528, 20.17], [0.276, 2.046, 15.678], [6.187, 3.594, 17.753], [5.372, 1.736, 18.033], [8.745, 5.2, 22.784], [7.772, 4.552, 20.996], [1.235, 3.488, 20.452], [2.198, 4.495, 16.327], [1.299, 6.723, 20.405], [3.049, 5.133, 22.844], [0.538, 3.345, 24.224], [7.905, 3.08, 18.727], [8.408, 8.5, 23.189], [9.921, 1.38, 24.511], [0.763, 10.438, 20.68], [10.356, 5.103, 20.788], [5.174, 7.982, 15.618], [7.405, 10.293, 23.187], [6.473, 6.865, 16.836], [9.942, 5.171, 24.564], [5.188, 10.042, 19.858], [5.422, 8.348, 22.406], [7.497, 6.844, 22.245], [7.389, 9.1, 21.033], [3.967, 6.723, 23.905], [4.333, 10.481, 23.091], [4.811, 9.219, 13.028], [10.497, 3.473, 18.638], [1.49, 2.924, 17.237], [8.104, 0.944, 16.918], [5.881, 10.413, 15.703], [0.713, 10.23, 24.117], [3.39, 0.877, 12.669], [4.137, 6.383, 12.634], [5.594, 7.7, 18.389], [1.228, 6.542, 16.709], [6.997, 3.016, 15.71], [2.977, 8.033, 20.983], [3.598, 8.477, 18.985], [0.518, 8.701, 17.19], [6.393, 7.383, 20.549], [5.474, 4.092, 19.525], [1.089, 10.496, 16.186], [0.434, 0.928, 17.931], [6.064, 1.071, 13.431], [3.009, 8.142, 13.358], [7.853, 8.34, 17.196], [7.208, 8.412, 13.673], [5.431, 5.039, 16.175], [0.784, 5.968, 12.601], [6.537, 10.136, 17.936], [9.326, 10.426, 11.108], [10.226, 1.678, 9.491], [3.63, 4.795, 14.629]]}, "structure_after_r2SCAN": {"cell_angstrom": [10.5, 10.5, 30.0], "elements": "O O Si Si Si O O O Si O O Si O O Si O Si O Si Si O O O O O Si O Si O O O O Si O Si Si O O Si O O O O Si O O O O O O Si O O Si O O O O O O Si O Si O Si Si O O O Si Si O O O O O O O Hf O O Hf O Hf O Hf Hf O Hf O Hf Hf O O Hf O O O Hf O O O O O O Hf O O Hf O O Hf O O Hf O Hf O Hf O Hf Hf Hf O Hf O Hf O O O Hf O O O O O O O O O Hf O O Hf O O O Dy O O Dy O Po O Po O O Po O Po O O Dy O O Dy", "tags": "1110001110011001101110100001111000000010001001111010111100111110101110002211112111212211122112112221222112211121111121111221221112121211221111121111111111111111111111", "positions_angstrom": [[5.631, 0.247, 11.061], [7.458, 1.844, 10.218], [0.434, 6.513, 11.174], [5.177, 0.056, 7.071], [10.236, 8.836, 7.457], [8.065, 0.122, 8.77], [4.41, 9.5, 17.365], [1.451, 10.321, 10.496], [4.84, 9.204, 15.863], [1.141, 4.42, 7.85], [4.697, 5.555, 5.89], [10.742, 2.204, 14.143], [8.621, 9.551, 14.384], [2.021, 5.082, 5.486], [1.091, 3.98, 6.284], [9.199, 1.838, 13.97], [5.172, 0.201, 12.593], [6.965, 6.523, 7.034], [8.836, 0.982, 9.955], [4.684, 3.949, 9.406], [1.378, 6.254, 9.876], [5.476, 10.496, 8.634], [7.866, 6.994, 9.338], [4.266, 1.364, 6.672], [8.49, 2.088, 7.041], [3.159, 6.142, 6.016], [2.283, 10.496, 5.7], [5.967, 1.112, 9.769], [3.239, 3.241, 13.126], [8.942, 4.755, 13.406], [5.079, 4.414, 10.88], [9.384, 10.019, 6.661], [2.674, 8.983, 6.214], [4.204, 9.258, 6.791], [2.622, 1.268, 6.684], [8.585, 3.684, 6.697], [8.774, 4.814, 7.878], [2.877, 6.382, 7.603], [1.424, 1.255, 9.714], [6.706, 0.15, 6.464], [2.934, 7.616, 5.332], [1.292, 8.655, 7.045], [0.679, 3.747, 14.021], [8.154, 0.487, 7.192], [1.854, 2.555, 6.106], [8.282, 8.054, 11.884], [3.158, 4.413, 9.26], [8.896, 9.865, 19.045], [5.001, 2.368, 9.397], [9.471, 7.399, 7.264], [2.611, 1.966, 12.41], [7.084, 4.106, 6.106], [6.849, 6.051, 11.638], [10.461, 5.178, 13.795], [3.454, 9.372, 14.958], [9.473, 5.92, 10.878], [10.009, 3.853, 5.851], [5.543, 4.683, 8.254], [0.449, 8.131, 11.394], [10.538, 6.086, 15.084], [8.093, 6.768, 10.918], [2.901, 6.669, 14.871], [0.082, 9.474, 10.576], [2.164, 1.002, 8.244], [5.536, 5.277, 12.105], [2.068, 5.464, 8.666], [5.893, 4.339, 13.385], [2.213, 2.19, 10.796], [7.611, 6.404, 14.958], [8.352, 6.4, 7.896], [6.032, 5.204, 6.78], [10.206, 9.215, 9.037], [9.686, 3.016, 23.058], [2.181, 9.876, 22.439], [10.138, 1.219, 20.702], [10.398, 6.059, 18.274], [7.744, 5.03, 17.664], [8.484, 6.675, 19.673], [3.623, 8.277, 22.887], [2.944, 1.085, 16.83], [1.237, 1.4, 13.137], [9.632, 7.995, 18.522], [10.265, 8.36, 24.702], [6.112, 3.437, 21.513], [2.211, 1.282, 24.364], [3.392, 1.24, 22.701], [7.721, 0.894, 15.005], [5.323, 5.307, 21.918], [7.417, 4.412, 14.622], [4.44, 3.058, 22.854], [8.998, 1.097, 22.853], [9.402, 1.248, 18.648], [4.903, 1.413, 21.043], [7.122, 4.433, 23.598], [6.213, -0.248, 21.788], [2.643, 10.008, 19.4], [10.077, 6.71, 22.816], [7.524, 7.423, 24.629], [6.248, 6.297, 23.677], [2.897, 2.7, 18.958], [10.192, 9.852, 22.562], [1.816, 3.232, 22.564], [2.292, 8.328, 24.518], [7.258, 1.638, 21.937], [2.494, 6.551, 18.696], [0.938, 6.603, 24.277], [2.035, 6.492, 22.579], [2.279, 1.376, 20.994], [9.112, 4.682, 19.273], [2.764, 4.755, 20.8], [2.204, 4.707, 24.587], [4.08, 0.968, 19.248], [0.503, 8.257, 20.168], [0.641, 1.837, 15.698], [6.44, 3.304, 17.788], [5.668, 1.427, 18.044], [9.031, 4.92, 22.818], [8.051, 4.274, 21.018], [1.533, 3.237, 20.5], [2.44, 4.283, 16.361], [1.589, 6.469, 20.478], [3.335, 4.853, 22.878], [0.823, 3.065, 24.258], [8.179, 2.818, 18.729], [8.694, 8.22, 23.224], [10.207, 1.1, 24.546], [1.047, 10.165, 20.734], [10.645, 4.867, 20.787], [5.393, 7.7, 15.568], [7.691, 10.013, 23.222], [6.707, 6.575, 16.861], [10.228, 4.891, 24.599], [5.446, 9.771, 19.86], [5.708, 8.068, 22.44], [7.775, 6.568, 22.269], [7.637, 8.834, 21.044], [4.253, 6.443, 23.939], [4.619, 10.201, 23.125], [5.112, 9.045, 12.93], [10.773, 3.21, 18.686], [1.773, 2.711, 17.318], [8.384, 0.697, 16.924], [6.19, 10.091, 15.72], [0.999, 9.95, 24.152], [3.633, 0.697, 12.604], [4.394, 6.249, 12.747], [5.839, 7.424, 18.414], [1.43, 6.314, 16.72], [7.251, 2.776, 15.724], [3.267, 7.76, 21.006], [3.84, 8.193, 18.992], [0.778, 8.481, 17.209], [6.655, 7.094, 20.601], [5.734, 3.762, 19.56], [1.427, 10.297, 16.301], [0.703, 0.708, 17.979], [6.268, 0.905, 13.509], [3.3, 7.957, 13.39], [8.092, 8.043, 17.195], [7.352, 8.198, 13.77], [5.653, 4.768, 16.17], [0.888, 5.866, 12.572], [6.81, 9.837, 17.977], [9.347, 10.422, 11.094], [10.298, 1.673, 9.508], [3.844, 4.621, 14.682]]}, "notes_on_the_results": {"known_limit": "Where our DFT code holds a lanthanide's 4f shell in the core, it uses pslibrary's PAW files with an added f projector. That projector was set by agreement with VASP, so a repeat in VASP isn't wholly independent. "}, "run_times": ["melt and quench of 2 cells with the learned potential PET-MAD, 64 runs (166 atoms): 2,064 to 7,037 s each on 4 vCPUs (AMD EPYC, Intel Xeon).", "r²SCAN relaxation in our DFT code, 128 runs (166 atoms): 518 to 2,985 s each on 16 vCPUs (AMD EPYC, Intel Xeon).", "HSE06 single point in our DFT code, 4 runs (166 atoms): 875 to 1,582 s each on 16 vCPUs (AMD EPYC, Intel Xeon)."]}